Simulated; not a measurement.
{"formula": "LiLaPdGe2", "space_group": "I-4m2", "property": "Bader charges", "method": {"name": "r²SCAN, with Bader's analysis of the density", "program": "our DFT code", "known_error": "In our tests on over 100 crystals, our DFT code's and VASP's mean charges of an element differed by 0.01 e in the median, and by about 0.3 e at most, in perchlorates, where our DFT code's match a calculation with all the electrons."}, "notes": ["A Bader charge is not an oxidation state: in a salt it's usually smaller, and in an alloy it also counts how the atoms share the space.", "Our own script averages the atoms' charges, and gives any maximum of the density on a bond between two like atoms of a non-metal or metalloid to those atoms.", "Electrons between the atoms, as in an electride, count as an atom's unless the density has a maximum there."], "values": {"mean_charges_e": {"Li": 0.84, "La": 1.54, "Pd": -0.81, "Ge": -0.79}, "mean_basin_volumes_Å3": {"Li": 3.4, "La": 22.6, "Pd": 22.7, "Ge": 24.1}}, "structure": {"cell": {"a": 4.28, "c": 10.57}, "sites": [["Li", "2a", 0, 0, 0], ["La", "2c", 0, 0.5, 0.25], ["Pd", "2b", 0, 0, 0.5], ["Ge", "4f", 0, 0.5, 0.6321]], "relaxed_in": "r²SCAN", "starting_structure": "a calculated one from the Alexandria database"}, "ground_state": {"method": "r²SCAN", "program": "our DFT code", "energy_above_hull_meV_per_atom": 0, "magnetic_order": "none"}, "run_times": {"this_property": ["Our DFT code, r²SCAN single point with Bader charges (5 atoms, 864 k-points): 23 s on 4 vCPUs (Intel Xeon)."]}}